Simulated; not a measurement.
{"formula": "Mn3Au7", "space_group": "C2/m", "property": "relaxed structure and formation energy", "method": {"name": "r²SCAN", "program": "our DFT code", "known_error": "On magnetic metals in our tests, it missed measured formation enthalpies by 0.08 eV per atom and volumes by 2% on average. Its competing phases and elements may have used any of our builds. Put on one zero, their energies agreed within 0.13 meV per atom in nine of ten, but about one magnetic run in fifty ended in another state."}, "notes": ["A learned potential took the relaxation's first steps, and DFT finished it. No distortion of lower symmetry was looked for, except any that an order of spins or orbitals brings, so the crystal may be unstable against one.", "The values with spin–orbit coupling rest on a further run, with no atom moved and the spins started along c. All the others leave it out. In our tests on six compounds, our DFT code and VASP differed by 0.01 eV per atom on average in the coupling's effect on the formation energy.", "The hull is built from a list of measured and predicted phases of these elements, in the same method. Most of those were relaxed by a learned potential and then loosely by DFT, which in a few left the potential's cell as it was.", "In our tests the cohesive energies of 22 transition metals missed by 0.4 eV per atom on average, and a compound carries its elements' errors in proportion.", "The states at the Fermi level are averaged over about 0.1 eV.", "A label such as Mn1 counts that element's sites, in the structure's order.", "The formation energy is relative to antiferromagnetic δ-Mn (lower in r²SCAN than its usual form) and fcc Au.", "Our list of phases has no other structure of this formula, so none was compared.", "r²SCAN can give a metal moments that are too large, or that the real one lacks, and can choose the wrong order."], "values": {"formation_energy_eV_per_atom": -0.23, "energy_above_hull_meV_per_atom": 44, "cohesive_energy_eV_per_atom": 3.59, "band_gap_eV": 0.0, "states_at_fermi_level_per_eV_per_atom": 0.37, "unenhanced_sommerfeld_coefficient_mJ_per_K2_per_mol_of_atoms": 0.88, "density_g_per_cm3": 15.16, "volume_Å3_per_atom": 16.91, "magnetic_order": "antiferromagnetic", "kind_of_order_is_decided_in_this_method": true, "net_moment_μB_per_formula_unit": 0.0, "formation_energy_with_spin_orbit_eV_per_atom": -0.244, "band_gap_with_spin_orbit_eV": 0.0, "states_at_fermi_level_with_spin_orbit_per_eV_per_atom": 0.37, "dimensions_of_bonding": 3, "is_polar": false, "nearest_neighbours_Å": {"Mn–Au": 2.77, "Au–Au": 2.86}, "neighbours": {"Mn1": "12 Au (2 at 2.88, 6 at 2.89 and 4 at 2.91 Å) [cuboctahedron]", "Mn2": "10 Au at 2.77 to 2.91 Å and 2 Mn at 3.01 Å [cuboctahedron]", "Au1": "4 Mn (2 at 2.85 and 2 at 2.88 Å) and 8 Au (4 at 2.86 and 4 at 2.93 Å) [cuboctahedron]", "Au2": "5 Mn at 2.77 to 2.91 Å and 7 Au at 2.87 to 3.00 Å [cuboctahedron]", "Au3": "5 Mn (1 at 2.82, 2 at 2.83 and 2 at 2.91 Å) and 7 Au at 2.87 to 2.93 Å [cuboctahedron]", "Au4": "8 Au at 2.86 to 2.91 Å and 4 Mn (2 at 2.89 and 2 at 2.91 Å) [cuboctahedron]"}, "lowest_mixture_of_other_formulas": [{"formula": "MnAu2", "space_group": "I4/mmm", "share_of_atoms": 0.75, "formation_energy_eV_per_atom": -0.299, "structure_is_from": "the Materials Project"}, {"formula": "MnAu4", "space_group": "I4/m", "share_of_atoms": 0.25, "formation_energy_eV_per_atom": -0.199, "structure_is_from": "the Materials Project"}], "energy_above_that_mixture_meV_per_atom": 44}, "structure": {"cell": {"a": 14.741, "b": 4.106, "c": 5.753, "beta": 103.84}, "sites": [["Mn", "2a", 0, 0, 0], ["Mn", "4i", 0.1992, 0, 0.6118], ["Au", "2c", 0, 0, 0.5], ["Au", "4i", 0.2019, 0, 0.1184], ["Au", "4i", 0.3955, 0, 0.6898], ["Au", "4i", 0.4019, 0, 0.1939]], "relaxed_in": "r²SCAN", "before_relaxation": {"source": "a calculated one from the Alexandria database", "space_group": "C2/m", "cell": {"a": 14.748, "b": 4.267, "c": 5.77, "beta": 107.49}, "sites": [["Mn", "2a", 0, 0, 0], ["Mn", "4i", 0.199, 0, 0.6248], ["Au", "2c", 0, 0, 0.5], ["Au", "4i", 0.1996, 0, 0.1319], ["Au", "4i", 0.3935, 0, 0.6749], ["Au", "4i", 0.401, 0, 0.1818]]}}, "run_times": {"relaxation_and_ground_state": ["The learned potential PET-OMat, first guess at the structure, which DFT may not use (10 atoms): 7 s on 4 vCPUs (AMD EPYC).", "Our DFT code, r²SCAN single point (10 atoms, 64 k-points, spin-polarised): 28 s on 4 vCPUs (Intel Xeon).", "Our DFT code, r²SCAN single point, 25 runs (spin-polarised): from 15 s (10 atoms, 240 k-points, light settings) to 79 s (20 atoms, 288 k-points) on 16 vCPUs, summing to 14 min.", "Our DFT code, r²SCAN relaxation, 4 runs (spin-polarised): from 44 s (10 atoms, 243 k-points, 5 steps) to 2.1 min (20 atoms, 288 k-points, 5 steps) on 16 vCPUs (Intel Xeon), summing to 5.8 min.", "Our DFT code, r²SCAN single point with band energies (20 atoms, 288 k-points, bands at 236 k-points, spin-polarised): 3.4 min on 16 vCPUs (Intel Xeon).", "Our DFT code, r²SCAN single point with density of states (20 atoms, 60 k-points, 480-point k-mesh for the density of states, spin-polarised): 66 s on 16 vCPUs (Intel Xeon).", "Our DFT code, r²SCAN+SOC single point with density of states (20 atoms, 60 k-points, 480-point k-mesh for the density of states): 2.2 min on 16 vCPUs (AMD EPYC).", "Together these used 7.2 vCPU-hours."]}}